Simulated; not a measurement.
{"formula": "YBiFe6(BO3)8", "space_group": "P2", "property": "electric field gradients and quadrupole couplings", "method": {"name": "r²SCAN+U (U = 2.5 eV on Fe)", "program": "dft", "known_error": "In our tests on 74 crystals, none a known magnet or with a U, 83 quadrupole couplings lay typically 10% from the measured ones, but small ones can be far off, and in four salts with nearly degenerate d orbitals Fe's Mössbauer splittings were mostly 1.6 to 3 times too large."}, "notes": ["The gradients are for atoms at rest. Vzz is the tensor's principal value of largest size. A coupling is the size of eQVzz/h, for the isotope's tabulated quadrupole moment Q (Stone, IAEA, INDC(NDS)-0833, 2021, and for Bi arXiv:2503.19488). A site's number counts its element's sites in the structure's order. The gradients are calculated with harder PAW data than usual, which can change the gradients at elements other than Bi by about a tenth.", "Spin–orbit coupling is left out, which can move the gradients at and beside Bi. In our tests it moved some heavy elements' by next to nothing, and Bi's in Bi₂Se₃ by over half.", "The gradients are those of the magnetic state, whose order, uneven filling of the orbitals or slight distortion can give a site a gradient or an asymmetry that the structure's symmetry forbids. Where it makes a site's atoms differ, the largest is given. An NQR line leaves out the hyperfine field of that order, which would split it.", "The remaining notes are on the crystal's structure and ground state.", "In our tests on oxides, the gap in r²SCAN with a U missed measured ones by 0.5 eV on average, and was about as often too wide as too narrow.", "r²SCAN+U can choose the wrong magnetic order, or give one to a crystal that really has none."], "caution": "Some of these results are doubtful; see the notes after them.", "values": {"sites": {"Y": {"Vzz_1e21_V_per_m2": -5.23, "asymmetry": 0.05}, "Bi": {"Vzz_1e21_V_per_m2": -11.9, "asymmetry": 0.1, "Vzz_axis": "at 52° to its shortest bond (to O)", "isotope": "209Bi", "quadrupole_coupling_size_MHz": 122, "highest_NQR_line_MHz": 20.3}, "Fe1": {"Vzz_1e21_V_per_m2": -1.34, "asymmetry": 0.36}, "Fe2": {"Vzz_1e21_V_per_m2": -1.84, "asymmetry": 0.37}, "Fe3": {"Vzz_1e21_V_per_m2": -1.68, "asymmetry": 0.2}, "Fe4": {"Vzz_1e21_V_per_m2": -1.68, "asymmetry": 0.25}, "B1": {"Vzz_1e21_V_per_m2": 3.21, "asymmetry": 0.07, "isotope": "11B", "quadrupole_coupling_size_MHz": 3.15, "highest_NQR_line_MHz": 1.58}, "B2": {"Vzz_1e21_V_per_m2": 3.26, "asymmetry": 0.0, "isotope": "11B", "quadrupole_coupling_size_MHz": 3.2, "highest_NQR_line_MHz": 1.6}, "B3": {"Vzz_1e21_V_per_m2": 3.28, "asymmetry": 0.0, "isotope": "11B", "quadrupole_coupling_size_MHz": 3.22, "highest_NQR_line_MHz": 1.61}, "B4": {"Vzz_1e21_V_per_m2": 3.18, "asymmetry": 0.0, "isotope": "11B", "quadrupole_coupling_size_MHz": 3.12, "highest_NQR_line_MHz": 1.56}, "B5": {"Vzz_1e21_V_per_m2": 3.2, "asymmetry": 0.03, "isotope": "11B", "quadrupole_coupling_size_MHz": 3.14, "highest_NQR_line_MHz": 1.57}, "B6": {"Vzz_1e21_V_per_m2": 3.19, "asymmetry": 0.05, "isotope": "11B", "quadrupole_coupling_size_MHz": 3.13, "highest_NQR_line_MHz": 1.57}, "O1": {"Vzz_1e21_V_per_m2": -7.21, "asymmetry": 0.52, "isotope": "17O", "quadrupole_coupling_size_MHz": 4.46, "highest_NQR_line_MHz": 1.28}, "O2": {"Vzz_1e21_V_per_m2": -6.03, "asymmetry": 0.64, "isotope": "17O", "quadrupole_coupling_size_MHz": 3.73, "highest_NQR_line_MHz": 1.05}, "O3": {"Vzz_1e21_V_per_m2": -7.51, "asymmetry": 0.44, "isotope": "17O", "quadrupole_coupling_size_MHz": 4.65, "highest_NQR_line_MHz": 1.35}, "O4": {"Vzz_1e21_V_per_m2": -5.79, "asymmetry": 0.68, "isotope": "17O", "quadrupole_coupling_size_MHz": 3.59, "highest_NQR_line_MHz": 1.0}, "O5": {"Vzz_1e21_V_per_m2": -6.13, "asymmetry": 0.82, "isotope": "17O", "quadrupole_coupling_size_MHz": 3.79, "highest_NQR_line_MHz": 1.03}, "O6": {"Vzz_1e21_V_per_m2": -6.78, "asymmetry": 0.52, "isotope": "17O", "quadrupole_coupling_size_MHz": 4.2, "highest_NQR_line_MHz": 1.2}, "O7": {"Vzz_1e21_V_per_m2": -5.75, "asymmetry": 0.7, "isotope": "17O", "quadrupole_coupling_size_MHz": 3.56, "highest_NQR_line_MHz": 0.989}, "O8": {"Vzz_1e21_V_per_m2": -6.06, "asymmetry": 0.63, "isotope": "17O", "quadrupole_coupling_size_MHz": 3.75, "highest_NQR_line_MHz": 1.05}, "O9": {"Vzz_1e21_V_per_m2": -6.09, "asymmetry": 0.83, "isotope": "17O", "quadrupole_coupling_size_MHz": 3.77, "highest_NQR_line_MHz": 1.03}, "O10": {"Vzz_1e21_V_per_m2": -6.78, "asymmetry": 0.52, "isotope": "17O", "quadrupole_coupling_size_MHz": 4.2, "highest_NQR_line_MHz": 1.2}, "O11": {"Vzz_1e21_V_per_m2": -7.43, "asymmetry": 0.46, "isotope": "17O", "quadrupole_coupling_size_MHz": 4.6, "highest_NQR_line_MHz": 1.33}, "O12": {"Vzz_1e21_V_per_m2": -7.26, "asymmetry": 0.49, "isotope": "17O", "quadrupole_coupling_size_MHz": 4.49, "highest_NQR_line_MHz": 1.29}, "O13": {"Vzz_1e21_V_per_m2": -6.16, "asymmetry": 0.84, "isotope": "17O", "quadrupole_coupling_size_MHz": 3.81, "highest_NQR_line_MHz": 1.03}, "O14": {"Vzz_1e21_V_per_m2": -6.85, "asymmetry": 0.46, "isotope": "17O", "quadrupole_coupling_size_MHz": 4.24, "highest_NQR_line_MHz": 1.23}}}, "structure": {"cell": {"a": 6.086, "b": 9.588, "c": 7.5, "beta": 112.95}, "sites": [["Y", "1a", 0, 0.0017, 0], ["Bi", "1b", 0, 0.5003, 0.5], ["Fe", "1a", 0, 0.4521, 0], ["Fe", "1b", 0, 0.9517, 0.5], ["Fe", "2e", 0.4491, 0.2744, 0.2734], ["Fe", "2e", 0.4528, 0.7767, 0.7756], ["B", "1c", 0.5, 0.0519, 0], ["B", "1c", 0.5, 0.5008, 0], ["B", "1d", 0.5, 0.0012, 0.5], ["B", "1d", 0.5, 0.5516, 0.5], ["B", "2e", 0.0513, 0.7284, 0.2234], ["B", "2e", 0.0503, 0.2226, 0.726], ["O", "1c", 0.5, 0.6446, 0], ["O", "1c", 0.5, 0.9086, 0], ["O", "1d", 0.5, 0.1448, 0.5], ["O", "1d", 0.5, 0.4088, 0.5], ["O", "2e", 0.0239, 0.0803, 0.7142], ["O", "2e", 0.0345, 0.5856, 0.2091], ["O", "2e", 0.0914, 0.2971, 0.2038], ["O", "2e", 0.0931, 0.7971, 0.7037], ["O", "2e", 0.204, 0.8066, 0.1692], ["O", "2e", 0.2091, 0.2949, 0.6723], ["O", "2e", 0.3558, 0.4287, 0.0711], ["O", "2e", 0.3569, 0.9297, 0.5727], ["O", "2e", 0.3659, 0.1176, 0.0858], ["O", "2e", 0.3745, 0.6201, 0.5908]], "relaxed_in": "r²SCAN+U (U = 2.5 eV on Fe)", "starting_structure": "a calculated one from the Materials Project"}, "ground_state": {"method": "r²SCAN+U", "program": "dft", "energy_above_hull_meV_per_atom": 15, "magnetic_order": "antiferromagnetic"}, "notes_on_the_results": {"notes": ["By Löwdin's projections, Bi's p orbital along the axis of Vzz holds 0.50 electrons, and the two across it 0.44 each on average. These counts move charge from anions to cations, so they compare only between sites with like neighbours, and to about 0.03 electron. In our tests an imbalance of under 0.2 electron followed the gradient poorly.", "Where the asymmetry is near 1, Vzz's sign and axis say little."]}, "run_times": {"this_property": ["r²SCAN+U single point with electric field gradients (80 atoms, 54 k-points, spin-polarised, 800 eV cutoff): 4.8 min on 32 vCPUs (AMD EPYC).", "r²SCAN+U single point (80 atoms, 54 k-points, spin-polarised): 4.9 min on 16 vCPUs (AMD EPYC).", "Together these used 3.9 vCPU-hours."]}}